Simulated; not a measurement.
{"formula": "Sc2TiO5", "space_group": "Cmcm", "property": "electronic permittivity and Born charges", "method": {"name": "HSE06 perturbation theory, with the ions held, on the structure from r²SCAN", "program": "dft", "known_error": "In our tests of HSE06 on 19 crystals without moments, the electronic permittivity was typically 2% from the measured one, and at worst 35% too low."}, "notes": ["Those differ slightly, which adds to the error of any difference between the runs, and can by itself fail a check.", "The indices and the reflectance, at normal incidence, hold well below the gap and above the vibrations, and the polarisability is by Clausius and Mossotti's relation. A single permittivity is a mean over directions, and the single index and the reflectance follow from the mean electronic permittivity. The principal indices are listed lowest first, and the birefringence is their spread.", "Tensors have x along a and y in the plane of a and b, and a Born tensor is that of the atom at its site's listed position, with a row for each direction of the field. An element's sites are numbered in the structure's order.", "The structure's stability wasn't tested in HSE06.", "The remaining notes are on the crystal's structure and ground state.", "In a wide-gap oxide of Ti, V, Nb, Ta, Mo or W, the gap in r²SCAN is typically 0 to 15% below the measured edge of absorption, by our tests."], "caution": "Some of these results are doubtful; see the notes after them.", "structure": {"cell": {"a": 3.872, "b": 10.256, "c": 10.063}, "sites": [["Sc", "8f", 0, 0.142, 0.0649], ["Ti", "4c", 0, 0.8222, 0.25], ["O", "4c", 0, 0.2634, 0.25], ["O", "8f", 0, 0.0488, 0.6205], ["O", "8f", 0, 0.2993, 0.5838]], "relaxed_in": "r²SCAN", "starting_structure": "a calculated one from the Open Quantum Materials Database"}, "values": {"electronic_permittivity": 4.07, "refractive_index": 2.02, "principal_refractive_indices": [1.995, 2.003, 2.056], "birefringence": 0.061, "reflectance_below_the_gap": 0.114, "electronic_polarisability_Å3_per_formula_unit": 12.1, "electronic_permittivity_tensor": [[4.01, 0, 0], [0, 3.98, 0], [0, 0, 4.23]], "born_charges_e": [{"site": "Sc", "mean": 3.75, "tensor": [[3.66, 0, 0], [0, 3.9, 0.09], [0, -0.06, 3.7]]}, {"site": "Ti", "mean": 5.22, "tensor": [[5.01, 0, 0], [0, 4.55, 0], [0, 0, 6.11]]}, {"site": "O1", "mean": -2.54, "tensor": [[-4.04, 0, 0], [0, -1.52, 0], [0, 0, -2.07]]}, {"site": "O2", "mean": -2.57, "tensor": [[-0.96, 0, 0], [0, -3.4, -0.9], [0, -1.29, -3.34]]}, {"site": "O3", "mean": -2.53, "tensor": [[-3.18, 0, 0], [0, -2.02, 0.45], [0, 0.24, -2.38]]}]}, "ground_state": {"method": "r²SCAN", "program": "dft", "energy_above_hull_meV_per_atom": 7, "magnetic_order": "none"}, "notes_on_the_results": {"notes": ["The field's k-mesh was a little too coarse. So HSE06's response is corrected by two thirds of the change that r²SCAN shows from that mesh to a converged one, since HSE06's electronic permittivity changed by about that share in our tests. Uncorrected, the mean electronic permittivity is 4.04.", "The remaining notes are on the crystal's structure and ground state.", "The crystal lies 7 meV per atom above another structure of this formula, one from the Materials Project in space group Cmc2_1."]}, "run_times": {"this_property": ["HSE06 single point (16 atoms, 12 k-points): 12 s on 16 vCPUs (AMD EPYC).", "HSE06 DFPT permittivity and Born charges with their ground state (16 atoms, 12 k-points): 5.7 min on 16 vCPUs (AMD EPYC).", "r²SCAN DFPT permittivity and Born charges with their ground state (16 atoms, 12 k-points): 80 s on 4 vCPUs (AMD EPYC).", "r²SCAN DFPT permittivity and Born charges with their ground state (16 atoms, 48 k-points, further k-points of its own for the field's response): 13 s on 16 vCPUs (AMD EPYC).", "Together these used 1.7 vCPU-hours."]}}